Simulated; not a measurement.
{"material": "SrNi2As2", "space_group": "I4/mmm (139)", "method": "Plane-wave PAW DFT in our DFT code, on a perfect, fully ordered crystal, which may really be disordered, or stable only at another pressure or temperature. The main method, r²SCAN, relaxed it at 0 K within its space group, and searched its primitive cell for a lower electronic or magnetic state. Its Fermi surface is in r²SCAN, PBEsol, LAK (the meta-GGA of Lebeda, Aschebrock and Kümmel), HSE06 and r²SCAN with spin–orbit coupling, all from that structure and any moments, with no further search. Spin–orbit coupling is left out unless it's named. The interpolated bands were cut into sheets at a row of energies, for a thermal mean at 295 K, and Chambers's formula was summed over the electrons' semiclassical orbits on them, without magnetic breakdown. Except in any section on phonons, the scattering isn't calculated. Every state is assumed to have either the same mean free path λ or the same relaxation time, whose size then cancels from the weak-field Hall coefficient.", "definitions": "The Hall tensor R is that of E = (R B) × J, and is negative for electrons. Its mean is a third of its trace. The Hall density is 1/|eR|, from that mean, and counts the carriers only for a single round pocket. ρλ is the resistivity times an equal path, and its mean is that of the mean conductivity. The Hall mobility is the size of the mean R over the mean resistivity, so in an anisotropic metal it mixes directions. It's left out where the anisotropy is extreme, or puts it above the mobility for every choice of axes. The ballistic conductance is per area of the named plane. x lies along a, y in the plane of a and b, and z at right angles to both.", "tests": "Our tests, as shares of a Hall tensor's largest component (or of 0.5e-10 m³/C, if that is more), for assumed scattering: in the main method, finer meshes and sheets moved about 4,000 metals' tensors at 0 K by a median 0.3%, about one in 100 by over 10%, and the worst by 56%. Our own sum over the triangles stands in for the orbits where the usual sheets failed, where ρλ differs over tenfold between directions, or where the tensors at 0 and 295 K lie very far apart. In PBEsol, VASP with BoltzTraP2 repeated 131 cells of up to 8 atoms within a median 2.5% for equal paths and 5% for equal times, though a tenth were over about 20% off, and the worst 73%. The finer settings moved the mean transverse magnetoresistance at 100 T nm by a median 0.3% of itself and up to 20%, where it's over 0.001%. HSE06's k-mesh is twice as coarse as the others', and neither it nor the phonons' meshes were tested.", "lab_check": "Our Hall coefficients missed their lab check, which was fixed beforehand for equal paths. In 15 nonmagnetic compounds at room temperature, two of them silicides and none an aluminide, the main method's differed from the measured ones by a median 59%, with one sign wrong, and 5 of 14 elements' signs were wrong too. For equal times the compounds' differed by 57%, with no sign wrong. With the phonons' own scattering they differed by 39%, with no sign wrong, in the 14 that gave a value. Most of the measurements are of films or were read off figures, and three doubtful ones were left out. Other studies of three of our worst misses, which we looked for only afterwards, differ from those used by up to tenfold and lie nearer to ours, so these figures may overstate our errors up to twofold.", "series": ["Crystals in I4/mmm with 2 As, 2 Ni and 1 X in the primitive cell: Hall coefficients", "Crystals in I4/mmm with 2 As, 1 Sr and 2 X in the primitive cell: Hall coefficients", "Crystals in I4/mmm with 2 Ni, 1 Sr and 2 X in the primitive cell: Hall coefficients"], "doubts": ["Some of these results are doubtful; see the notes after them."], "with_the_phonons'_scattering": "Its phonons weren't calculated, so its stability is unchecked too.", "Hall_coefficient_at_295_K_for_assumed_scattering_1e-10_m3_C": {"r²SCAN": {"equal_mean_free_paths": {"field along a": 0.22, "field along c": -0.221, "mean": 0.073}, "equal_relaxation_times": {"field along a": 1.21, "field along c": -1.27, "mean": 0.386}}, "PBEsol": {"equal_mean_free_paths": {"field along a": 0.292, "field along c": -0.128, "mean": 0.152}, "equal_relaxation_times": {"field along a": 1.18, "field along c": -1.08, "mean": 0.423}}, "LAK": {"equal_mean_free_paths": {"field along a": 0.208, "field along c": -0.21, "mean": 0.069}, "equal_relaxation_times": {"field along a": 1.21, "field along c": -1.31, "mean": 0.372}}, "HSE06": {"equal_mean_free_paths": {"field along a": -0.053, "field along c": -0.152, "mean": -0.086}, "equal_relaxation_times": {"field along a": 0.97, "field along c": -1.19, "mean": 0.251}}, "r²SCAN with spin–orbit coupling": {"equal_mean_free_paths": {"field along a": 0.223, "field along c": -0.221, "mean": 0.075}, "equal_relaxation_times": {"field along a": 1.28, "field along c": -1.27, "mean": 0.432}}}, "its_mean_for_equal_paths": {"sign": "The methods disagree on its sign.", "range_across_methods_1e-10_m3_C": 0.238, "as_percent_of_their_mean_size": 260.0, "equal_times_give_the_opposite_sign_in": ["HSE06"]}, "from_that_mean": {"r²SCAN": {"sign": "as of holes", "Hall_density_1e22_per_cm3": 85.3, "Hall_density_per_atom": 15.5, "Hall_mobility_for_each_nm_of_path_cm2_V_s": 0.0612}, "PBEsol": {"sign": "as of holes", "Hall_density_1e22_per_cm3": 41.1, "Hall_density_per_atom": 7.48, "Hall_mobility_for_each_nm_of_path_cm2_V_s": 0.129}, "LAK": {"sign": "as of holes", "Hall_density_1e22_per_cm3": 91.1, "Hall_density_per_atom": 16.6, "Hall_mobility_for_each_nm_of_path_cm2_V_s": 0.057}, "r²SCAN with spin–orbit coupling": {"sign": "as of holes", "Hall_density_1e22_per_cm3": 83.6, "Hall_density_per_atom": 15.2, "Hall_mobility_for_each_nm_of_path_cm2_V_s": 0.062}}, "by_band_in_r²SCAN_for_equal_paths": {"about": "The bands near the Fermi level, upwards in energy, but for those with next to no part. Two that a screw axis sticks together on a face of the zone count as one.", "bands": [{"percent_of_the_conductivity": 6.9, "part_of_the_mean_Hall_coefficient_1e-10_m3_C": 1.17}, {"percent_of_the_conductivity": 47.7, "part_of_the_mean_Hall_coefficient_1e-10_m3_C": -0.265}, {"percent_of_the_conductivity": 30.2, "part_of_the_mean_Hall_coefficient_1e-10_m3_C": -0.448}, {"percent_of_the_conductivity": 15.2, "part_of_the_mean_Hall_coefficient_1e-10_m3_C": -0.384}]}, "magnetoresistance": {"about": "The rise of the resistivity in a field, in % and to no finer than 0.001, for equal paths. It depends only on the field times the path. A mean is over fields and currents along x, y and z. These values have no lab check.", "transverse_mean": {"r²SCAN": {"100 T nm": 1.1, "1000 T nm": 34.0}, "PBEsol": {"100 T nm": 1.1, "1000 T nm": 35.0}, "LAK": {"100 T nm": 1.1, "1000 T nm": 34.0}, "HSE06": {"100 T nm": 1.1, "1000 T nm": 31.0}, "r²SCAN with spin–orbit coupling": {"100 T nm": 1.0, "1000 T nm": 34.0}}, "longitudinal_mean": {"r²SCAN": {"100 T nm": 0.38, "1000 T nm": 10.0}, "PBEsol": {"100 T nm": 0.38, "1000 T nm": 9.9}, "LAK": {"100 T nm": 0.39, "1000 T nm": 10.0}, "HSE06": {"100 T nm": 0.45, "1000 T nm": 11.0}, "r²SCAN with spin–orbit coupling": {"100 T nm": 0.32, "1000 T nm": 9.9}}, "in_r²SCAN_at_100_T_nm": {"field along x": {"current along x": 0.22, "current along y": 0.44, "current along z": 2.2}, "field along y": {"current along x": 0.44, "current along y": 0.22, "current along z": 2.2}, "field along z": {"current along x": 0.73, "current along y": 0.73, "current along z": 0.7}}}, "Fermi_surface": {"r²SCAN": {"rho_lambda_1e-16_ohm_m2": {"along a": 9.69, "along c": 22.5, "mean": 12.0}, "mean_speed_1e5_m_s": 4.9, "ballistic_conductance_1e15_S_m2": {"(001)": 0.415, "(100)": 0.719, "(110)": 0.706, "(101)": 0.693, "(111)": 0.694}}, "PBEsol": {"rho_lambda_1e-16_ohm_m2": {"along a": 9.7, "along c": 20.9, "mean": 11.8}, "mean_speed_1e5_m_s": 4.73, "ballistic_conductance_1e15_S_m2": {"(001)": 0.434, "(100)": 0.718, "(110)": 0.713, "(101)": 0.695, "(111)": 0.701}}, "LAK": {"rho_lambda_1e-16_ohm_m2": {"along a": 9.75, "along c": 22.6, "mean": 12.0}, "mean_speed_1e5_m_s": 4.93, "ballistic_conductance_1e15_S_m2": {"(001)": 0.413, "(100)": 0.716, "(110)": 0.701, "(101)": 0.69, "(111)": 0.689}}, "HSE06": {"rho_lambda_1e-16_ohm_m2": {"along a": 10.3, "along c": 21.1, "mean": 12.4}, "mean_speed_1e5_m_s": 6.34, "ballistic_conductance_1e15_S_m2": {"(001)": 0.425, "(100)": 0.685, "(110)": 0.664, "(101)": 0.664, "(111)": 0.655}}, "r²SCAN with spin–orbit coupling": {"rho_lambda_1e-16_ohm_m2": {"along a": 9.73, "along c": 22.9, "mean": 12.0}, "mean_speed_1e5_m_s": 4.87, "ballistic_conductance_1e15_S_m2": {"(001)": 0.41, "(100)": 0.715, "(110)": 0.704, "(101)": 0.688, "(111)": 0.691}}}, "at_0_K": {"Hall_coefficient_1e-10_m3_C": {"r²SCAN": {"equal_mean_free_paths": {"field along a": 0.091, "field along c": -0.661, "mean": -0.16}, "equal_relaxation_times": {"field along a": 1.24, "field along c": -1.33, "mean": 0.385}}}, "largest_change_of_a_component_with_finer_meshes_and_sheets_in_r²SCAN": {"equal_mean_free_paths": {"1e-10_m3_C": 0.001, "percent_of_the_largest_component": 0.1}, "equal_relaxation_times": {"1e-10_m3_C": 0.002, "percent_of_the_largest_component": 0.1}}}, "copper_calculated_likewise": {"Hall_coefficient_at_295_K_1e-10_m3_C": {"with_the_phonons'_scattering": {"r²SCAN": -0.399, "PBEsol": -0.389, "RPBE": -0.477}, "equal_mean_free_paths": {"r²SCAN": -0.357, "PBEsol": -0.358, "LAK": -0.35, "HSE06": -0.375}, "equal_relaxation_times": {"r²SCAN": -0.452, "PBEsol": -0.453, "LAK": -0.444, "HSE06": -0.472}}, "transverse_magnetoresistance_at_100_T_nm_percent": {"r²SCAN": 0.027, "PBEsol": 0.027, "LAK": 0.027, "HSE06": 0.028}}, "structure_in_r²SCAN": {"conventional_cell": {"lengths_A": [4.079, 4.079, 10.9514], "angles_deg": [90.0, 90.0, 90.0]}, "primitive_vectors_A": [[-2.0395, 2.0395, 5.4757], [2.0395, -2.0395, 5.4757], [2.0395, 2.0395, -5.4757]], "fractional_sites": [["Sr", 0.0, 0.0, 0.0], ["Ni", 0.75, 0.25, 0.5], ["Ni", 0.25, 0.75, 0.5], ["As", 0.3548, 0.3548, 0.0], ["As", 0.6452, 0.6452, 0.0]]}, "notes_on_the_results": {"doubts": ["In HSE06 the program warned of a possible lower state, with a gap or unpaired spins, though true metals can get that warning too. None was searched for.", "In r²SCAN its bands' parts of the mean Hall coefficient for equal paths nearly cancel, so unequal scattering could change even its sign.", "In r²SCAN its ρλ differs 2.3-fold between directions, so a polycrystal's Hall coefficient can lie far from this mean."]}, "run_times": ["r²SCAN relaxation of the crystal, with a search for lower electronic states, in our DFT code (5 atoms): 494 s on 32 vCPUs (Intel Xeon).", "r²SCAN Fermi sheets at 295 K, with their orbits in a magnetic field, in our DFT code (5 atoms): 627 s on 16 vCPUs (Intel Xeon).", "r²SCAN Fermi sheets at 0 K, with their orbits in a magnetic field, in our DFT code, 2 runs (5 atoms): 44 to 49 s each on 16 vCPUs (AMD EPYC, Intel Xeon).", "PBEsol Fermi sheets at 295 K, with their orbits in a magnetic field, in our DFT code (5 atoms): 209 s on 16 vCPUs (Intel Xeon).", "LAK Fermi sheets at 295 K, with their orbits in a magnetic field, in our DFT code (5 atoms): 176 s on 16 vCPUs (Intel Xeon).", "HSE06 Fermi sheets at 295 K, with their orbits in a magnetic field, in our DFT code (5 atoms): 264 s on 16 vCPUs (Intel Xeon).", "r²SCAN with spin–orbit coupling Fermi sheets at 295 K, with their orbits in a magnetic field, in our DFT code (5 atoms): 141 s on 16 vCPUs (AMD EPYC)."]}